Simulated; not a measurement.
{"formula": "Y3PS2", "space_group": "Immm", "property": "band gap", "method": {"name": "HSE06, without phonons or spin–orbit coupling", "program": "dft", "known_error": "In our tests HSE06 closed several narrow gaps, of up to 0.3 eV, and an optical one of 0.75 eV. A zero can also be false where the real crystal has a lower symmetry."}, "notes": ["The calculation keeps the crystal's symmetry, so it could miss a gap that needs orbitals or charges to order, or atoms to pair."], "values": {"band_gap_eV": 0.0}, "structure": {"cell": {"a": 3.948, "b": 5.571, "c": 11.863}, "sites": [["Y", "2a", 0, 0, 0], ["Y", "4i", 0, 0, 0.3389], ["P", "2d", 0.5, 0, 0.5], ["S", "4j", 0.5, 0, 0.1678]], "relaxed_in": "r²SCAN", "starting_structure": "a calculated one from the Alexandria database"}, "ground_state": {"method": "r²SCAN", "program": "dft", "energy_above_hull_meV_per_atom": 0, "band_gap_eV": 0.0, "magnetic_order": "none"}, "run_times": {"this_property": ["HSE06 single point with band energies (6 atoms, 135 k-points, bands at 10 k-points): 14 s on 16 vCPUs (AMD EPYC)."]}}